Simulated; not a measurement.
{"formula": "YPO4", "space_group": "I4_1/amd", "property": "relaxed structure and ground state", "method": {"name": "r²SCAN+rVV10", "program": "dft", "in_general": "The crystal is relaxed with density functional theory in a plane-wave PAW code, using r²SCAN+rVV10, with spin. That is r²SCAN, a meta-GGA functional, with the nonlocal rVV10 term for dispersion forces. DFT starts from a learned potential's guess (PET-MAD or PET-OMat) where that lies near the starting structure, and from the starting structure too where the guess goes far. A few collinear magnetic orders are tried wherever a moment survives, and the relaxation keeps the starting symmetry unless such an order lowers it. All this is at 0 K, for perfectly ordered crystals, without zero-point energy, spin–orbit coupling or a Hubbard U."}, "structure": {"origin_choice": 2, "cell": {"a": 6.876, "c": 6.02}, "sites": [["Y", "4a", 0, 0.75, 0.125], ["P", "4b", 0, 0.25, 0.375], ["O", "16h", 0, 0.0747, 0.2157]], "relaxed_in": "r²SCAN+rVV10", "starting_structure": "a measured one from the Crystallography Open Database", "before_relaxation": {"space_group": "I4_1/amd", "origin_choice": 2, "cell": {"a": 6.882, "c": 6.018}, "sites": [["Y", "4a", 0, 0.75, 0.125], ["P", "4b", 0, 0.25, 0.375], ["O", "16h", 0, 0.0749, 0.2147]]}}, "values": {"volume_Å3_per_atom": 11.86, "density_g_per_cm3": 4.29, "formation_energy_eV_per_atom": -3.355, "cohesive_energy_eV_per_atom": 6.57, "band_gap_eV": 6.6, "least_direct_gap_eV": 6.81, "magnetic_order": "none"}, "measured": ["Measured at an unlisted temperature: a = 6.882 Å and c = 6.018 Å (Milligan et al., Inorganica Chimica Acta 60, 39, 1982; COD 1530427). The relaxed volume is 0.1% smaller. In the measured cell, the relaxed fractional coordinates put every atom within 0.01 Å of its measured place."], "notes_on_the_results": {"notes": ["Relaxed YPO₄: space group I4_1/amd, 12 atoms in the primitive cell, 11.86 Å³ per atom, 4.29 g/cm³", "Neighbours: Y has 8 O (4 at 2.30 and 4 at 2.38 Å) [distorted YO₈ triangular dodecahedron]. P has 4 O at 1.54 Å. O has 1 P at 1.54 Å and 2 Y at 2.30 and 2.38 Å. The shortest Y–Y distance is 3.75 Å.", "Formation energy: −3.355 eV per atom, from hcp Y (space group P6_3/mmc, ferromagnetic in r²SCAN+rVV10, unlike the real metal; the moments lower it by about 40 meV per atom), black P (space group Cmce; measured enthalpies usually start from red P or else from white P, which lies higher) and O₂ molecules.", "Magnetism: no moments survive from a start with parallel spins.", "Band gap (r²SCAN+rVV10): 6.60 eV, indirect, from Γ to a point near k = (0.36, 0.36, 0). The least direct gap is 6.81 eV, at a point near k = (0.19, 0.19, 0). Here k is in the reciprocal axes of the conventional cell."]}, "run_times": {"this_calculation": ["r²SCAN+rVV10 single point, 2 runs (12 atoms): 6 s (256 k-points) and 7 s (4×4×4 k-mesh, spin-polarised) on 4 vCPUs (AMD EPYC).", "r²SCAN+rVV10 relaxation (12 atoms, 4×4×4 k-mesh, 6 steps): 8 s on 4 vCPUs (AMD EPYC).", "r²SCAN+rVV10 single point with band energies, 3 runs (12 atoms, 4×4×4 k-mesh): from 5 s (bands at 10 k-points) to 7 s (bands at 61 k-points) on 4 vCPUs (AMD EPYC), summing to 18 s.", "Together these used 2.6 vCPU-minutes."]}}